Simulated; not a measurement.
{"material": "amorphous Sn₀.₇Zr₀.₃O₂ on Si", "family": "amorphous insulators on silicon, germanium and other cubic channels", "design": {"channel": "Si", "host": "Sn", "guest": "Zr", "share": 0.3, "nitrogen": 0}, "what": "one periodic stack of amorphous Sn₀.₇Zr₀.₃O₂ and Si(001), with two interfaces", "formula": "Sn28Zr12O96Si88", "method": "A stack is periodic, with two abrupt interfaces on Si(001), and has no native oxide, interlayer, hydrogen or fixed charge. The insulator has just enough extra anions to take the electrons of the faces' cut bonds. The insulator was melted and quenched between the faces by the learned potential PET-MAD, with every mass set to 25 u, under restraints that keep the channel whole, its back bonds free of anions, the anions apart and the film unpolarised. Then r²SCAN relaxed it for up to about eight steps at one k-point, with the channel's inner planes held, and lined up the two sides by the potentials at their atoms. The insulator's edges are medians over 6 cells of the glass alone, which PET-MAD quenched and r²SCAN relaxed. They are from PBE0 with 1/ε∞ of exact exchange, in one snapshot of PET-MAD's zero-point and 300 K vibrations. The channel's edges are HSE06's at r²SCAN's lattice, with the valence edge raised as spin–orbit coupling raises r²SCAN's. The code is our DFT code, but for the channel's lattice and spin–orbit shift and the glass's ε∞, which are VASP's.", "check_against_measurements": {"summary": "This method failed its check, against internal photoemission from one group on 12 channels and photoemission from seven groups on silicon. Between channels, a change in the insulator's conduction edge over the channel's valence edge was 0.68 eV off (root mean square), where 0.5 was allowed and predicting no change gives 0.70. A change of insulator was 0.69 eV off for electrons, against 0.64, and 0.87 for holes, against 0.92. Without silica, both were about twice as far off as predicting no change. Against internal photoemission, the conduction edges of insulators other than silica lay 0.5 eV too low on silicon, on average, and 0.5 eV too high on germanium. Barriers for holes were 0.7 eV too high on average, and Al₂O₃'s and HfO₂'s on silicon 0.9 to 2.3 eV too high. Nine of the alloy channels weren't compared, SiGe among them. The channel's gap, which the barrier for electrons subtracts, is unchecked, as are the density, the permittivity and the bonds.", "properties": {}}, "caveats": ["The potential feels no long-range field, and it sets where the ions near the interface end up, and so the interface's dipole. Melting eight pairs again in r²SCAN moved their mean barriers by up to 0.7 eV, and the standard errors leave that out.", "A stack has a gap if r²SCAN gives it over 0.3 eV at its one k-point. The others are averaged in, and the mean is unsound if they are the majority.", "By our own rule, a cell is partly crystallised if its cations' strongest Bragg peak is over half a perfect crystal's. Glassy ones have 0.15 to 0.4 of it, and some lie between.", "The hybrid's gaps of these glasses can miss those of real films by about 2 eV either way. Silica's is 9.9 eV against a measured 8.9 (Afanas'ev and Stesmans, 2000)."], "this_stack": {"electron_barrier_ev": null, "hole_barrier_ev": null, "r2scan_gap_at_one_k_point_ev": 0.072}, "mean_of_all_stacks": {"electron_barrier_ev": null, "hole_barrier_ev": null, "percent_with_a_gap": 10.0}, "partly_crystallised": false, "strongest_bragg_peak_of_the_cations": 0.222, "mean_atom_of_the_channel_faces": {"bonds_to_insulator_anions": 2.125, "bonds_to_insulator_cations": 0.0, "bonds_along_the_face": 0.0, "share_with_under_four_bonds": 0.0}, "largest_force_left_ev_angstrom": 0.055, "quench_ps": 13.8, "structure_from_learned_potential": {"lattice_angstrom": [[10.88, 0.0, 0.0], [0.0, 10.88, 0.0], [0.0, 0.0, 32.459]], "sites_fractional": [["Si", 0.0199, 0.0029, 0.4241], ["Si", 0.2258, 0.2134, 0.4198], ["Si", 0.9629, 0.5421, 0.4314], ["Si", 0.2039, 0.6976, 0.4206], ["Si", 0.5075, 0.0185, 0.426], ["Si", 0.8141, 0.2927, 0.4233], ["Si", 0.5176, 0.5173, 0.42], ["Si", 0.7103, 0.7425, 0.4217], ["Si", 0.1436, 0.348, 0.3712], ["Si", 0.3773, 0.1241, 0.3768], ["Si", 0.1245, 0.8656, 0.3789], ["Si", 0.3708, 0.6216, 0.3792], ["Si", 0.6384, 0.3742, 0.3817], ["Si", 0.883, 0.1231, 0.381], ["Si", 0.615, 0.8871, 0.379], ["Si", 0.859, 0.6432, 0.3785], ["Si", 0.9957, 0.2441, 0.3343], ["Si", 0.2508, 0.9945, 0.3364], ["Si", 0.9967, 0.7516, 0.3357], ["Si", 0.2521, 0.4989, 0.3351], ["Si", 0.5056, 0.254, 0.3374], ["Si", 0.7514, 0.003, 0.3377], ["Si", 0.4959, 0.7521, 0.337], ["Si", 0.7496, 0.5025, 0.3364], ["Si", 0.125, 0.125, 0.2933], ["Si", 0.375, 0.375, 0.2933], ["Si", 0.125, 0.625, 0.2933], ["Si", 0.375, 0.875, 0.2933], ["Si", 0.625, 0.125, 0.2933], ["Si", 0.875, 0.375, 0.2933], ["Si", 0.625, 0.625, 0.2933], ["Si", 0.875, 0.875, 0.2933], ["Si", 0.0, 0.0, 0.2514], ["Si", 0.25, 0.25, 0.2514], ["Si", 0.0, 0.5, 0.2514], ["Si", 0.25, 0.75, 0.2514], ["Si", 0.5, 0.0, 0.2514], ["Si", 0.75, 0.25, 0.2514], ["Si", 0.5, 0.5, 0.2514], ["Si", 0.75, 0.75, 0.2514], ["Si", 0.125, 0.375, 0.2095], ["Si", 0.375, 0.125, 0.2095], ["Si", 0.125, 0.875, 0.2095], ["Si", 0.375, 0.625, 0.2095], ["Si", 0.625, 0.375, 0.2095], ["Si", 0.875, 0.125, 0.2095], ["Si", 0.625, 0.875, 0.2095], ["Si", 0.875, 0.625, 0.2095], ["Si", 0.0, 0.25, 0.1676], ["Si", 0.25, 0.0, 0.1676], ["Si", 0.0, 0.75, 0.1676], ["Si", 0.25, 0.5, 0.1676], ["Si", 0.5, 0.25, 0.1676], ["Si", 0.75, 0.0, 0.1676], ["Si", 0.5, 0.75, 0.1676], ["Si", 0.75, 0.5, 0.1676], ["Si", 0.125, 0.125, 0.1257], ["Si", 0.375, 0.375, 0.1257], ["Si", 0.125, 0.625, 0.1257], ["Si", 0.375, 0.875, 0.1257], ["Si", 0.625, 0.125, 0.1257], ["Si", 0.875, 0.375, 0.1257], ["Si", 0.625, 0.625, 0.1257], ["Si", 0.875, 0.875, 0.1257], ["Si", 0.0084, 0.9954, 0.0832], ["Si", 0.2549, 0.2429, 0.0833], ["Si", 0.0023, 0.5018, 0.0852], ["Si", 0.2535, 0.7438, 0.0812], ["Si", 0.5066, 0.9995, 0.0802], ["Si", 0.7485, 0.2451, 0.0847], ["Si", 0.5022, 0.498, 0.0824], ["Si", 0.75, 0.7525, 0.0814], ["Si", 0.1322, 0.3787, 0.0462], ["Si", 0.3807, 0.1255, 0.037], ["Si", 0.1341, 0.8729, 0.038], ["Si", 0.3831, 0.6214, 0.0374], ["Si", 0.6146, 0.356, 0.0419], ["Si", 0.8817, 0.1255, 0.0451], ["Si", 0.6392, 0.8813, 0.0349], ["Si", 0.8672, 0.6106, 0.0416], ["Si", 0.9857, 0.2758, 0.0072], ["Si", 0.2847, 0.9735, 0.9966], ["Si", 0.0005, 0.7981, 0.9855], ["Si", 0.2649, 0.4755, 0.9989], ["Si", 0.4764, 0.2696, 0.9902], ["Si", 0.7912, 0.0039, 0.9942], ["Si", 0.4971, 0.7636, 0.9947], ["Si", 0.7622, 0.4576, 0.0053], ["O", 0.4353, 0.523, 0.7819], ["O", 0.0978, 0.6171, 0.8657], ["O", 0.3045, 0.7448, 0.9113], ["O", 0.2976, 0.0363, 0.705], ["Sn", 0.0455, 0.7227, 0.8184], ["O", 0.748, 0.7886, 0.4676], ["Zr", 0.3848, 0.3063, 0.5092], ["O", 0.6841, 0.5118, 0.9672], ["O", 0.5795, 0.7687, 0.8563], ["O", 0.0784, 0.3918, 0.8972], ["Sn", 0.719, 0.9742, 0.6765], ["O", 0.1088, 0.5768, 0.4231], ["O", 0.5493, 0.1261, 0.8542], ["O", 0.0519, 0.6655, 0.6452], ["Sn", 0.6998, 0.3035, 0.7016], ["Zr", 0.1146, 0.0929, 0.655], ["Sn", 0.41, 0.1244, 0.6663], ["O", 0.2902, 0.4595, 0.6265], ["Sn", 0.2115, 0.4718, 0.8364], ["O", 0.7903, 0.3669, 0.5715], ["O", 0.0698, 0.498, 0.7144], ["O", 0.9391, 0.668, 1.0], ["Sn", 0.3499, 0.841, 0.4972], ["O", 0.2488, 0.2329, 0.658], ["O", 0.5358, 0.2198, 0.9481], ["Sn", 0.9055, 0.1423, 0.7466], ["O", 0.8766, 0.5111, 0.9033], ["Sn", 0.2057, 0.3997, 0.6821], ["O", 0.0666, 0.0217, 0.8992], ["O", 0.9311, 0.3953, 0.4232], ["O", 0.2865, 0.9404, 0.5411], ["O", 0.3392, 0.7387, 0.6322], ["Sn", 0.0493, 0.5637, 0.9221], ["O", 0.8316, 0.5675, 0.7108], ["O", 0.8573, 0.984, 0.7161], ["O", 0.8571, 0.7928, 0.8287], ["O", 0.5286, 0.5244, 0.5889], ["O", 0.5054, 0.2624, 0.6994], ["O", 0.7424, 0.1238, 0.558], ["O", 0.664, 0.947, 0.7847], ["O", 0.5953, 0.6038, 0.6583], ["Sn", 0.1792, 0.4186, 0.574], ["Zr", 0.6884, 0.1794, 0.8129], ["O", 0.4673, 0.1374, 0.5238], ["O", 0.2054, 0.636, 0.7962], ["Zr", 0.1292, 0.2006, 0.9132], ["O", 0.9284, 0.5788, 0.4781], ["O", 0.2872, 0.2763, 0.4588], ["O", 0.5422, 0.9954, 0.6947], ["O", 0.3435, 0.5338, 0.6988], ["Sn", 0.7102, 0.5082, 0.5997], ["O", 0.3945, 0.873, 0.9853], ["Sn", 0.3554, 0.0826, 0.5718], ["O", 0.773, 0.3932, 0.6505], ["O", 0.3658, 0.3722, 0.9817], ["O", 0.1039, 0.8719, 0.8449], ["O", 0.7054, 0.5992, 0.5404], ["Sn", 0.943, 0.5127, 0.664], ["Zr", 0.6305, 0.5218, 0.8105], ["O", 0.3481, 0.9534, 0.8762], ["O", 0.7075, 0.1704, 0.7474], ["O", 0.0647, 0.9021, 0.6466], ["O", 0.2897, 0.2096, 0.8853], ["O", 0.1792, 0.5339, 0.9635], ["Sn", 0.3232, 0.6466, 0.7491], ["Sn", 0.5092, 0.9181, 0.7512], ["Sn", 0.8341, 0.6974, 0.5107], ["Sn", 0.7337, 0.8629, 0.8698], ["O", 0.5959, 0.0992, 0.4544], ["O", 0.0583, 0.3894, 0.6416], ["O", 0.1665, 0.1022, 0.8118], ["Sn", 0.9966, 0.0408, 0.84], ["O", 0.2324, 0.7364, 0.4677], ["O", 0.0373, 0.4289, 0.8088], ["O", 0.4702, 0.7221, 0.5158], ["O", 0.9274, 0.7751, 0.5545], ["O", 0.8795, 0.3723, 0.9899], ["Sn", 0.1899, 0.7764, 0.6635], ["O", 0.4111, 0.9286, 0.4489], ["O", 0.0747, 0.1368, 0.7196], ["O", 0.7946, 0.7574, 0.9152], ["O", 0.4801, 0.7406, 0.7356], ["O", 0.81, 0.4662, 0.8081], ["O", 0.7309, 0.1565, 0.659], ["Sn", 0.9345, 0.4892, 0.7595], ["Sn", 0.6506, 0.6345, 0.7157], ["Sn", 0.7113, 0.6003, 0.9161], ["O", 0.8418, 0.618, 0.622], ["O", 0.125, 0.1117, 0.4334], ["O", 0.8802, 0.3246, 0.7259], ["Sn", 0.8134, 0.2162, 0.6051], ["O", 0.711, 0.8098, 0.7108], ["Zr", 0.9096, 0.3637, 0.8562], ["O", 0.7874, 0.8936, 0.628], ["O", 0.6237, 0.5244, 0.8705], ["O", 0.4616, 0.4788, 0.4642], ["O", 0.2285, 0.0102, 0.9522], ["Zr", 0.515, 0.5504, 0.523], ["O", 0.7635, 0.0976, 0.957], ["O", 0.0607, 0.759, 0.9404], ["O", 0.8976, 0.9042, 0.9808], ["O", 0.5687, 0.3522, 0.5185], ["O", 0.2685, 0.3203, 0.736], ["O", 0.9746, 0.1459, 0.6216], ["O", 0.0652, 0.2222, 0.9699], ["O", 0.9418, 0.9821, 0.7844], ["O", 0.6153, 0.4514, 0.7314], ["Zr", 0.9269, 0.7904, 0.6144], ["O", 0.6907, 0.6686, 0.7757], ["Zr", 0.3634, 0.1074, 0.8419], ["O", 0.9982, 0.2069, 0.8687], ["Sn", 0.6549, 0.1352, 0.9088], ["O", 0.6175, 0.6264, 0.4315], ["O", 0.3884, 0.2125, 0.7884], ["O", 0.7432, 0.268, 0.872], ["Sn", 0.1855, 0.881, 0.904], ["O", 0.2624, 0.0287, 0.623], ["O", 0.7987, 0.0318, 0.8602], ["O", 0.4906, 0.1218, 0.6125], ["O", 0.7806, 0.2626, 0.4701], ["O", 0.2166, 0.7728, 0.7224], ["Sn", 0.466, 0.8255, 0.9006], ["Sn", 0.451, 0.3546, 0.7536], ["O", 0.543, 0.7193, 0.9484], ["Zr", 0.2418, 0.1281, 0.7558], ["O", 0.964, 0.9292, 0.4602], ["Sn", 0.4228, 0.5786, 0.6391], ["O", 0.5914, 0.3358, 0.8003], ["O", 0.2701, 0.2441, 0.5564], ["O", 0.9555, 0.6855, 0.7672], ["O", 0.3489, 0.4715, 0.5362], ["Zr", 0.8157, 0.8396, 0.7664], ["O", 0.3718, 0.9819, 0.7837], ["Zr", 0.6552, 0.1896, 0.5098], ["O", 0.6065, 0.9513, 0.9111], ["O", 0.8765, 0.2087, 0.8051]]}, "structure_after_r2scan": {"lattice_angstrom": [[10.88, 0.0, 0.0], [0.0, 10.88, 0.0], [0.0, 0.0, 32.459]], "sites_fractional": [["Si", 0.019, 0.0013, 0.4247], ["Si", 0.2196, 0.2161, 0.4196], ["Si", 0.9595, 0.5458, 0.4306], ["Si", 0.2017, 0.7011, 0.4205], ["Si", 0.5007, 0.0227, 0.4251], ["Si", 0.81, 0.2955, 0.4226], ["Si", 0.5155, 0.5199, 0.4198], ["Si", 0.7056, 0.7436, 0.4202], ["Si", 0.1373, 0.3526, 0.3722], ["Si", 0.3728, 0.1282, 0.3766], ["Si", 0.1231, 0.867, 0.3791], ["Si", 0.3688, 0.6232, 0.3795], ["Si", 0.636, 0.3761, 0.3822], ["Si", 0.881, 0.1239, 0.3823], ["Si", 0.6113, 0.8909, 0.379], ["Si", 0.8559, 0.6448, 0.3775], ["Si", 0.9941, 0.2432, 0.3349], ["Si", 0.2497, 0.9944, 0.3363], ["Si", 0.9971, 0.7521, 0.3356], ["Si", 0.2511, 0.4986, 0.3356], ["Si", 0.5048, 0.2545, 0.3373], ["Si", 0.7516, 0.004, 0.3378], ["Si", 0.4953, 0.7522, 0.3369], ["Si", 0.7485, 0.5016, 0.3363], ["Si", 0.125, 0.125, 0.2933], ["Si", 0.375, 0.375, 0.2933], ["Si", 0.125, 0.625, 0.2933], ["Si", 0.375, 0.875, 0.2933], ["Si", 0.625, 0.125, 0.2933], ["Si", 0.875, 0.375, 0.2933], ["Si", 0.625, 0.625, 0.2933], ["Si", 0.875, 0.875, 0.2933], ["Si", 0.0, 0.0, 0.2514], ["Si", 0.25, 0.25, 0.2514], ["Si", 0.0, 0.5, 0.2514], ["Si", 0.25, 0.75, 0.2514], ["Si", 0.5, 0.0, 0.2514], ["Si", 0.75, 0.25, 0.2514], ["Si", 0.5, 0.5, 0.2514], ["Si", 0.75, 0.75, 0.2514], ["Si", 0.125, 0.375, 0.2095], ["Si", 0.375, 0.125, 0.2095], ["Si", 0.125, 0.875, 0.2095], ["Si", 0.375, 0.625, 0.2095], ["Si", 0.625, 0.375, 0.2095], ["Si", 0.875, 0.125, 0.2095], ["Si", 0.625, 0.875, 0.2095], ["Si", 0.875, 0.625, 0.2095], ["Si", 0.0, 0.25, 0.1676], ["Si", 0.25, 0.0, 0.1676], ["Si", 0.0, 0.75, 0.1676], ["Si", 0.25, 0.5, 0.1676], ["Si", 0.5, 0.25, 0.1676], ["Si", 0.75, 0.0, 0.1676], ["Si", 0.5, 0.75, 0.1676], ["Si", 0.75, 0.5, 0.1676], ["Si", 0.125, 0.125, 0.1257], ["Si", 0.375, 0.375, 0.1257], ["Si", 0.125, 0.625, 0.1257], ["Si", 0.375, 0.875, 0.1257], ["Si", 0.625, 0.125, 0.1257], ["Si", 0.875, 0.375, 0.1257], ["Si", 0.625, 0.625, 0.1257], ["Si", 0.875, 0.875, 0.1257], ["Si", 0.0052, 0.998, 0.0834], ["Si", 0.2523, 0.2455, 0.0832], ["Si", 0.0011, 0.5045, 0.0855], ["Si", 0.2518, 0.7441, 0.0817], ["Si", 0.5032, 0.0014, 0.0801], ["Si", 0.7458, 0.2467, 0.0849], ["Si", 0.5001, 0.4997, 0.0825], ["Si", 0.7496, 0.7545, 0.0811], ["Si", 0.1285, 0.3814, 0.0461], ["Si", 0.374, 0.1255, 0.0365], ["Si", 0.1286, 0.8718, 0.0395], ["Si", 0.3794, 0.6229, 0.0371], ["Si", 0.6103, 0.3568, 0.0422], ["Si", 0.8783, 0.1283, 0.0449], ["Si", 0.635, 0.883, 0.0349], ["Si", 0.8666, 0.6126, 0.0421], ["Si", 0.9803, 0.2805, 0.008], ["Si", 0.2765, 0.9711, 0.9976], ["Si", 0.9933, 0.8015, 0.9872], ["Si", 0.2593, 0.4793, 0.9989], ["Si", 0.4694, 0.2723, 0.9921], ["Si", 0.7833, 0.0063, 0.9955], ["Si", 0.4911, 0.767, 0.9952], ["Si", 0.7586, 0.461, 0.0072], ["O", 0.4141, 0.5422, 0.782], ["O", 0.0771, 0.6294, 0.8679], ["O", 0.2881, 0.7531, 0.9085], ["O", 0.2731, 0.0543, 0.7055], ["Sn", 0.0218, 0.7337, 0.8209], ["O", 0.7423, 0.7986, 0.4655], ["Zr", 0.3823, 0.3133, 0.5079], ["O", 0.6771, 0.5208, 0.9705], ["O", 0.5585, 0.7805, 0.8552], ["O", 0.0593, 0.4054, 0.8975], ["Sn", 0.6983, 0.9876, 0.6771], ["O", 0.106, 0.5804, 0.4231], ["O", 0.5338, 0.1403, 0.8553], ["O", 0.0285, 0.6855, 0.6486], ["Sn", 0.6763, 0.3181, 0.7013], ["Zr", 0.0991, 0.1065, 0.6574], ["Sn", 0.3889, 0.1397, 0.6668], ["O", 0.2838, 0.4656, 0.6265], ["Sn", 0.1894, 0.4885, 0.8376], ["O", 0.7992, 0.3797, 0.572], ["O", 0.0463, 0.511, 0.7164], ["O", 0.9346, 0.6652, 0.9978], ["Sn", 0.3401, 0.8495, 0.4967], ["O", 0.2273, 0.2496, 0.6592], ["O", 0.5276, 0.2264, 0.9487], ["Sn", 0.883, 0.1605, 0.7482], ["O", 0.8608, 0.5256, 0.9053], ["Sn", 0.1863, 0.4178, 0.6826], ["O", 0.0549, 0.0389, 0.8994], ["O", 0.9271, 0.3981, 0.4238], ["O", 0.2857, 0.9458, 0.543], ["O", 0.3142, 0.7463, 0.6287], ["Sn", 0.0338, 0.5743, 0.9256], ["O", 0.808, 0.5813, 0.7117], ["O", 0.8345, 0.0033, 0.7175], ["O", 0.8377, 0.8079, 0.8292], ["O", 0.5243, 0.5397, 0.5888], ["O", 0.4827, 0.2762, 0.7001], ["O", 0.7316, 0.1357, 0.5598], ["O", 0.6437, 0.9595, 0.7859], ["O", 0.5689, 0.6341, 0.6608], ["Sn", 0.1799, 0.4278, 0.5723], ["Zr", 0.6659, 0.2042, 0.8143], ["O", 0.4601, 0.1456, 0.5248], ["O", 0.184, 0.6546, 0.7974], ["Zr", 0.1118, 0.2195, 0.9128], ["O", 0.9246, 0.5845, 0.4776], ["O", 0.282, 0.2781, 0.4591], ["O", 0.5214, 0.0093, 0.6957], ["O", 0.315, 0.5568, 0.6982], ["Sn", 0.7059, 0.5181, 0.5954], ["O", 0.3885, 0.8746, 0.9831], ["Sn", 0.3471, 0.0932, 0.5724], ["O", 0.7471, 0.4078, 0.6498], ["O", 0.3599, 0.3754, 0.9821], ["O", 0.0824, 0.8841, 0.846], ["O", 0.7017, 0.6086, 0.5375], ["Sn", 0.9228, 0.5311, 0.6656], ["Zr", 0.6076, 0.5461, 0.8143], ["O", 0.3316, 0.9659, 0.8764], ["O", 0.6827, 0.1892, 0.7489], ["O", 0.0505, 0.9183, 0.6451], ["O", 0.2736, 0.2242, 0.8855], ["O", 0.1752, 0.537, 0.9621], ["Sn", 0.2999, 0.6646, 0.7499], ["Sn", 0.4897, 0.9349, 0.7528], ["Sn", 0.8331, 0.7099, 0.5076], ["Sn", 0.7133, 0.8743, 0.8702], ["O", 0.5859, 0.1047, 0.4548], ["O", 0.0411, 0.4139, 0.6423], ["O", 0.1464, 0.1167, 0.8126], ["Sn", 0.9787, 0.0545, 0.8418], ["O", 0.2257, 0.7404, 0.4683], ["O", 0.0144, 0.4475, 0.8102], ["O", 0.4598, 0.7301, 0.5161], ["O", 0.9138, 0.7853, 0.5546], ["O", 0.8747, 0.3768, 0.9895], ["Sn", 0.1739, 0.7916, 0.6629], ["O", 0.4045, 0.9325, 0.4486], ["O", 0.0533, 0.1539, 0.7216], ["O", 0.7802, 0.7701, 0.9145], ["O", 0.4574, 0.7595, 0.7378], ["O", 0.7865, 0.485, 0.8098], ["O", 0.7141, 0.17, 0.6599], ["Sn", 0.9101, 0.5055, 0.7609], ["Sn", 0.6276, 0.6507, 0.7174], ["Sn", 0.6951, 0.6146, 0.9205], ["O", 0.823, 0.6333, 0.6225], ["O", 0.1237, 0.1106, 0.4343], ["O", 0.8559, 0.3406, 0.7262], ["Sn", 0.8002, 0.2293, 0.6064], ["O", 0.6944, 0.825, 0.7118], ["Zr", 0.8881, 0.3808, 0.8581], ["O", 0.7705, 0.909, 0.6288], ["O", 0.6094, 0.5408, 0.8737], ["O", 0.4565, 0.4804, 0.4642], ["O", 0.2156, 0.0071, 0.9536], ["Zr", 0.5105, 0.5607, 0.521], ["O", 0.7549, 0.0962, 0.9569], ["O", 0.0513, 0.7678, 0.9409], ["O", 0.889, 0.9052, 0.9821], ["O", 0.5669, 0.3579, 0.5188], ["O", 0.2498, 0.3392, 0.7368], ["O", 0.9604, 0.1628, 0.6247], ["O", 0.0588, 0.227, 0.97], ["O", 0.9182, 0.0022, 0.7862], ["O", 0.5903, 0.4655, 0.73], ["Zr", 0.9094, 0.8058, 0.6142], ["O", 0.6696, 0.6854, 0.7768], ["Zr", 0.3487, 0.1214, 0.8435], ["O", 0.9775, 0.2222, 0.8687], ["Sn", 0.6449, 0.1425, 0.9101], ["O", 0.615, 0.6279, 0.4338], ["O", 0.3706, 0.229, 0.7892], ["O", 0.7252, 0.2825, 0.8735], ["Sn", 0.1696, 0.8928, 0.9049], ["O", 0.2515, 0.0453, 0.6242], ["O", 0.7807, 0.0443, 0.8625], ["O", 0.4771, 0.1375, 0.6143], ["O", 0.7769, 0.2646, 0.4699], ["O", 0.1971, 0.7919, 0.7219], ["Sn", 0.4485, 0.835, 0.9015], ["Sn", 0.4318, 0.3726, 0.7549], ["O", 0.5335, 0.7233, 0.9475], ["Zr", 0.2224, 0.1459, 0.7573], ["O", 0.9695, 0.9253, 0.4619], ["Sn", 0.4084, 0.5929, 0.6378], ["O", 0.5695, 0.3598, 0.8024], ["O", 0.2644, 0.2544, 0.5561], ["O", 0.9348, 0.6997, 0.7687], ["O", 0.346, 0.4782, 0.5365], ["Zr", 0.7965, 0.8573, 0.767], ["O", 0.352, 0.0002, 0.7844], ["Zr", 0.6504, 0.1949, 0.5086], ["O", 0.5871, 0.9607, 0.911], ["O", 0.8531, 0.2311, 0.8057]]}, "definitions": "The barrier for holes is the channel's valence edge less the insulator's, and that for electrons is the insulator's conduction edge less the channel's. By our own rule, the glass's valence edge passes over one filled level for every 20 anions, which in oxides usually puts it 0.2 to 0.7 eV under the highest, and with nitrogen can put it further. Its conduction edge passes over up to as many empty levels that are spread over fewer than ten atoms.", "notes_on_the_results": {"why_null": "Most of this design's stacks have no gap, so charge can cross their interfaces and pin the line-up. The mean barriers are left null, as are those of each stack with no gap."}, "run_times": ["r²SCAN and HSE06 on the channel's crystal in our DFT code (8 atoms): 26 s on 16 vCPUs (Intel Xeon).", "melt, quench and vibrations of the glass with PET-MAD, 6 runs (108 atoms): 1,077 to 2,449 s each on 4 vCPUs (AMD EPYC, Intel Xeon).", "r²SCAN relaxation of the glass in our DFT code, 6 runs (108 atoms): 269 to 759 s each on 16 vCPUs (AMD EPYC, Intel Xeon).", "levels of the glass in our DFT code, once with HSE06 and twice with dielectric-dependent PBE0, 6 runs (108 atoms): 345 to 586 s each on 16 vCPUs (AMD EPYC, Intel Xeon).", "melt and quench of the insulator on the channel with PET-MAD, 10 runs (224 atoms): 591 to 1,166 s each on 16 vCPUs (AMD EPYC, Intel Xeon).", "r²SCAN relaxation of the stack in our DFT code, 10 runs (224 atoms): 145 to 538 s each on 16 vCPUs (AMD EPYC, Intel Xeon)."]}